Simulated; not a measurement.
{"material": "amorphous Sn₄₂In₃₁Ga₂₇ oxide", "nominal_atomic_percent": {"Ga": 9.96, "In": 11.44, "O": 63.1, "Sn": 15.5}, "how_its_cells_were_made": "The learned potential PET-MAD-S 1.6 cooled 6 melts of about 102 atoms (starting temperature 3400 to 3900 K) at 75 to 86 K/ps, with its pressure corrected to DFT's, to 45% of their starting temperature, and then to 300 K in a few ps. VASP, in r²SCAN+rVV10 without spin, then relaxed each glass's atoms and volume at 0 K. Springs kept the hot anions from pairing. So fast a quench leaves more disorder than a real glass has, and the composition may really crystallise or unmix.", "cell": "Number 3 of 6. One cell's values scatter about the glass's.", "atoms_in_the_cell": {"Ga": 11, "In": 11, "O": 65, "Sn": 16}, "structure": {"method": "A learned potential's quench, last relaxed in r²SCAN+rVV10 by our DFT code.", "cubic_cell_side_angstrom": 10.924, "positions_angstrom": {"Ga": [[7.65, 5.62, 6.52], [7.96, 4.1, 10.61], [1.49, 9.07, 6.36], [7.03, 1.81, 2.17], [9.93, 8.06, 4.94], [2.44, 10.09, 0.95], [0.82, 10.62, 3.75], [8.42, 7.24, 1.0], [2.74, 4.28, 6.91], [6.48, 9.7, 2.02], [6.49, 10.91, 5.0]], "In": [[10.92, 4.93, 10.75], [8.54, 0.85, 9.78], [5.75, 5.59, 1.0], [3.01, 9.41, 8.68], [2.91, 6.26, 9.8], [9.59, 10.38, 1.69], [6.61, 7.45, 4.27], [0.31, 2.62, 2.65], [5.23, 3.92, 4.69], [10.85, 8.74, 9.76], [9.36, 3.33, 7.68]], "O": [[6.66, 9.22, 5.66], [10.23, 2.87, 5.73], [8.94, 2.88, 9.73], [0.56, 0.31, 5.66], [3.99, 2.31, 4.22], [2.97, 3.29, 1.49], [7.6, 1.13, 5.84], [2.24, 2.51, 6.73], [0.9, 9.86, 1.86], [1.14, 5.13, 6.56], [4.08, 2.52, 9.58], [3.88, 5.14, 5.71], [4.62, 10.74, 4.98], [2.06, 9.48, 4.66], [5.04, 2.69, 6.7], [0.31, 7.68, 6.17], [10.54, 6.51, 3.86], [2.87, 8.01, 7.11], [0.88, 9.76, 8.06], [3.96, 5.11, 8.2], [6.91, 2.86, 3.74], [10.18, 4.88, 8.8], [8.26, 1.02, 1.05], [1.76, 1.21, 3.13], [5.47, 8.4, 2.81], [4.48, 7.65, 9.04], [10.09, 0.81, 3.42], [5.93, 10.12, 0.35], [1.12, 5.9, 1.35], [8.97, 5.51, 0.35], [6.5, 6.91, 7.28], [6.89, 5.28, 4.84], [9.83, 1.18, 7.71], [6.26, 4.61, 10.04], [1.02, 6.99, 9.21], [9.49, 5.29, 6.35], [8.13, 8.9, 1.95], [4.75, 5.02, 2.89], [1.26, 1.39, 9.42], [9.85, 10.37, 10.5], [1.52, 4.21, 3.67], [10.48, 9.06, 3.54], [2.18, 8.93, 10.53], [0.37, 2.97, 0.65], [6.56, 1.68, 9.37], [3.66, 10.29, 2.37], [1.85, 4.45, 9.77], [6.79, 0.16, 3.18], [10.22, 7.84, 0.78], [2.53, 7.38, 2.97], [7.24, 3.72, 1.38], [7.31, 4.06, 7.49], [6.77, 7.33, 0.03], [3.8, 6.07, 0.68], [4.75, 10.35, 9.11], [2.82, 0.0, 7.13], [4.66, 7.55, 5.09], [9.4, 7.75, 8.29], [7.44, 9.65, 8.74], [3.06, 0.85, 0.41], [9.36, 9.73, 5.94], [9.75, 3.99, 3.31], [8.34, 7.32, 5.49], [5.33, 1.69, 1.39], [7.43, 6.33, 2.46]], "Sn": [[4.47, 6.78, 6.93], [0.57, 7.61, 2.37], [2.81, 5.26, 2.34], [0.98, 0.92, 7.58], [5.04, 0.92, 10.43], [3.6, 1.54, 2.42], [3.74, 1.32, 5.98], [9.52, 0.87, 5.55], [8.02, 8.73, 7.07], [3.78, 8.87, 3.86], [6.0, 8.76, 9.78], [7.89, 4.5, 3.15], [5.64, 3.4, 8.52], [10.9, 4.73, 4.89], [2.19, 2.67, 10.57], [10.79, 6.37, 7.66]]}}, "density": {"method": "The volume that VASP's r²SCAN+rVV10 gave after the learned potential's quench.", "known_error": "It was 4% from the measured density (root mean square) in 45 oxide glasses and dense films.", "g_per_cm3": 6.33}, "thermal_conductivity": {"method": "Calculated by the harmonic theory of Allen and Feldman, in r²SCAN+rVV10 without spin, by our plane-wave PAW DFT code. That relaxed the cell's atoms again at its volume, to 0.003 eV/Å, and found its force constants by perturbation theory, at 500 eV and Γ. They were interpolated to 4×4×4 wavevectors, with the long-ranged forces of the Born charges. A mode's diffusivity sums its couplings to the others by the heat flux, and we gave that sum's delta function a Gaussian's standard deviation of 1 meV, which is four spacings of the lower half of the modes. The modes have Bose–Einstein statistics, and the structure is frozen at every temperature. Anharmonicity, the long free paths of sound waves, any electrons' heat and a film's interfaces are left out.", "known_error": "It usually reads low, and it failed its check on films. For about 55 bulk oxide glasses at room temperature, it gave a median 0.8 of the measured value, and 0.65 to 1.1 for eight in ten. About a quarter of those were measured as diffusivities, which we multiplied by our own heat capacities. For 19 oxide and nitride films the median was 0.8 too, but that range was 0.5 to 1.6, and it predicted the changes between one laboratory's films no better than assuming none. In–Zn and In–Ga–Zn oxides read 0.45 to 0.75, and no oxide of Hf or Zr could be checked. Other temperatures are nearly unchecked, and the cold values can be much lower still, as Si₃N₄'s was at 100 K.", "at_300_k_w_per_m_k": 0.823, "along_x_y_and_z_at_300_k_w_per_m_k": [0.822, 0.853, 0.794], "by_temperature_w_per_m_k": {"100 K": 0.451, "150 K": 0.599, "200 K": 0.701, "250 K": 0.773, "300 K": 0.823, "400 K": 0.885, "500 K": 0.92, "600 K": 0.94}}, "dielectric_response": {"method": "Perturbation theory in r²SCAN+rVV10 by our DFT code, on a shifted 2×2×2 mesh, with the ions' part from the harmonic modes at Γ. One soft mode can dominate that part in a cell.", "known_error": "These weren't themselves checked against measurements. In 356 oxide cells both constants were a median 2% above those of a method in VASP, whose static constant erred by about 25% against measured oxides. That one was 1.6 to 1.8 times too high for five of nine films with much La or Zr, and only 0.4 to 0.6 of the four highest measured constants, those of Nb₂O₅, SrTa₂O₆, LaLuO₃ and a bismuth borate.", "electronic_dielectric_constant": 4.18, "static_dielectric_constant": 13.6, "mean_born_charges_e": {"Ga": 3.0, "In": 3.36, "O": -2.08, "Sn": 4.07}}, "run_times": ["r²SCAN+rVV10 relaxation, perturbation theory with a field and Allen–Feldman sums in our DFT code (103 atoms): 648 s on 16 vCPUs (AMD EPYC)."]}